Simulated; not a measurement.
{"formula": "MgCu15Zn4", "space_group": "P4/mmm", "property": "plasma frequency and Fermi velocity", "method": {"name": "r²SCAN", "program": "The DFT code and BoltzTraP2 26.3.1", "known_error": "In our tests on 28 metals, its plasma frequencies missed the measured ones by 13% in the median and were mostly too high, most of all in the magnets Fe and FeSn, at 1.7 and 2.6 times the measured."}, "notes": ["BoltzTraP2 interpolated the bands from 3672 irreducible k-points. The sums over the Fermi surface are at 300 K, without spin–orbit coupling. The plasma frequency is Drude's, unscreened. All electrons are taken to have one mean free path λ, which isn't calculated. Correlations that make electrons heavier are left out."], "structure": {"cell": {"a": 3.653, "c": 18.138}, "sites": [["Mg", "1a", 0, 0, 0], ["Cu", "1c", 0.5, 0.5, 0], ["Cu", "2e", 0, 0.5, 0.5], ["Cu", "2h", 0.5, 0.5, 0.2039], ["Cu", "2h", 0.5, 0.5, 0.4013], ["Cu", "4i", 0, 0.5, 0.1051], ["Cu", "4i", 0, 0.5, 0.3025], ["Zn", "2g", 0, 0, 0.2037], ["Zn", "2g", 0, 0, 0.4013]], "relaxed_in": "r²SCAN", "starting_structure": "a calculated one from the Alexandria database"}, "values": {"plasma_frequency_eV": 8.17, "rms_fermi_velocity_1e5_m_per_s": 10.4, "resistivity_times_mean_free_path_1e-16_ohm_m2": 7.88, "lowest_plasma_frequency_eV": 8.06, "highest_plasma_frequency_eV": 8.23, "resistivity_times_mean_free_path_along_best_axis_1e-16_ohm_m2": 7.76, "resistivity_times_mean_free_path_along_worst_axis_1e-16_ohm_m2": 8.14}, "ground_state": {"method": "r²SCAN", "program": "dft", "energy_above_hull_meV_per_atom": 14, "magnetic_order": "none"}, "notes_on_the_results": {"notes": ["The plasma frequency is 8.23 eV in the ab plane and 8.06 along c, with a root mean square of 8.17. On their own k-mesh, these sums have 0.28 states per eV and atom at the Fermi level.", "The resistivity times λ is 7.76 × 10⁻¹⁶ Ω m² in the ab plane and 8.14 along c, with a harmonic mean of 7.88."]}, "run_times": {"this_property": ["r²SCAN single point with band energies, 21 runs (20 atoms, 256 k-points): from 25 s (bands at 45 k-points) to 1.7 min (bands at 459 k-points) on 16 vCPUs, summing to 21 min.", "BoltzTraP2, band interpolation and Boltzmann transport, 5 runs (20 atoms, 12 bands): from 10 s (45 irreducible k-points) to 31 s (1,368 irreducible k-points) on 4 vCPUs (AMD EPYC), summing to 91 s.", "BoltzTraP2, band interpolation and Boltzmann transport (20 atoms, 12 bands, 3,672 irreducible k-points): 79 s on 32 vCPUs (Intel Xeon).", "Together these used 6.3 vCPU-hours."]}}